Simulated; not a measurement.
{"formula": "MnTeS4", "space_group": "P2/m", "property": "altermagnetism and spin splitting", "method": {"name": "r²SCAN+rVV10", "program": "dft", "known_error": "Its classing of a given order agreed with a second analysis for all 137 antiferromagnets in our tests, so it is as sure as the calculated order and structure."}, "notes": ["The values leave out spin–orbit coupling.", "The remaining notes are on the crystal's structure and ground state.", "r²SCAN+rVV10 can give a metal moments that are too large, or that the real one lacks, and can choose the wrong order."], "caution": "The crystal's structure or ground state is in some doubt; see the notes after the results.", "values": {"is_altermagnet": false, "largest_spin_moment_within_a_sphere_μB": 2.92}, "structure": {"cell": {"a": 6.32, "b": 3.559, "c": 5.664, "beta": 91.52}, "sites": [["Mn", "1a", 0, 0, 0], ["Te", "1e", 0.5, 0.5, 0], ["S", "2m", 0.302, 0, 0.2543], ["S", "2n", 0.1349, 0.5, 0.7674]], "relaxed_in": "r²SCAN+rVV10", "starting_structure": "a calculated one from the Alexandria database"}, "ground_state": {"method": "r²SCAN+rVV10", "program": "dft", "energy_above_hull_meV_per_atom": 88, "magnetic_order": "antiferromagnetic"}, "notes_on_the_results": {"notes": ["In the calculated order, spins are parallel out to 5.66 Å, and opposed in all of the Mn–Mn pairs at 6.32 Å and in none at 6.69 Å. The real crystal's pattern can be another.", "It isn't an altermagnet, since a translation takes one spin's atoms to the other's, which makes the two spins' bands the same at every k-point. None of the orders that were searched is one.", "The remaining notes are on the crystal's structure and ground state.", "The ground state's bands, in r²SCAN+rVV10, touch or overlap only slightly, and that functional can close a real gap."]}}